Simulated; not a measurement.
{"formula": "Ga(SO4)F", "space_group": "C2/c", "property": "dielectric response", "method": {"name": "r²SCAN perturbation theory, at 0 K", "program": "dft", "known_error": "In our tests against measurements, in r²SCAN, electronic permittivities of main-group and closed-shell compounds were typically 4% too high (65 crystals), and static ones under 20 were 4% off (85, mostly measured at room temperature)."}, "notes": ["The indices and the reflectance, at normal incidence, hold well below the gap and above the vibrations, and the polarisability is by Clausius and Mossotti's relation. A single permittivity is a mean over directions, and the single index and the reflectance follow from the mean electronic permittivity. The principal indices are listed lowest first, and the birefringence is their spread.", "Tensors have x along a and y in the plane of a and b, and a Born tensor is that of the atom at its site's listed position, with a row for each direction of the field. An element's sites are numbered in the structure's order.", "The listed frequencies are harmonic, at Γ and transverse, with each degenerate set given once. Stability away from Γ wasn't calculated.", "The remaining notes are on the crystal's structure and ground state.", "The gap in r²SCAN is typically 20 to 30% too narrow, by our tests."], "structure": {"cell": {"a": 7.17, "b": 7.021, "c": 7.179, "beta": 119.77}, "sites": [["Ga", "4c", 0.25, 0.25, 0], ["S", "4e", 0, 0.1336, 0.25], ["O", "8f", 0.0986, 0.261, 0.1606], ["O", "8f", 0.1662, 0.0156, 0.4229], ["F", "4e", 0, 0.6639, 0.25]], "relaxed_in": "r²SCAN", "starting_structure": "a calculated one, made by putting other elements into a structure from the Materials Project or the Crystallography Open Database and relaxing it with the learned potential PET-OMat"}, "values": {"static_permittivity": 6.86, "electronic_permittivity": 2.66, "ionic_permittivity": 4.2, "refractive_index": 1.63, "principal_refractive_indices": [1.607, 1.622, 1.662], "birefringence": 0.055, "reflectance_below_the_gap": 0.057, "electronic_polarisability_Å3_per_formula_unit": 6.66, "static_permittivity_tensor": [[7.59, 0, -0.46], [0, 6.04, 0], [-0.46, 0, 6.95]], "electronic_permittivity_tensor": [[2.7, 0, -0.08], [0, 2.63, 0], [-0.08, 0, 2.64]], "born_charges_e": [{"site": "Ga", "mean": 3.54, "tensor": [[3.72, 0.34, -0.17], [0.77, 3.37, -0.05], [-0.14, 0.53, 3.54]]}, {"site": "S", "mean": 3.83, "tensor": [[3.84, 0, -0.14], [0, 3.79, 0], [-0.22, 0, 3.87]]}, {"site": "O1", "mean": -1.58, "tensor": [[-2.14, -0.71, 0.72], [-0.64, -1.29, 0.29], [0.73, 0.32, -1.31]]}, {"site": "O2", "mean": -1.52, "tensor": [[-1.09, 0.37, -0.33], [0.45, -1.86, 0.75], [-0.33, 0.76, -1.62]]}, {"site": "F", "mean": -1.17, "tensor": [[-1.1, 0, -0.47], [0, -0.86, 0], [-0.43, 0, -1.54]]}], "infrared_active_frequencies_cm-1": [132, 134, 183, 188, 214, 226, 230, 281, 307, 383, 387, 418, 518, 535, 576, 636, 660, 1074, 1122, 1142, 1155], "permittivity_that_each_adds": [0.01, 0.02, 0.28, 0.79, 0.45, 0.96, 0.01, 0.18, 0.4, 0.05, 0.27, 0.0, 0.03, 0.18, 0.01, 0.03, 0.01, 0.02, 0.14, 0.2, 0.15], "other_optical_frequencies_cm-1": [103, 117, 153, 205, 238, 276, 293, 327, 414, 495, 505, 579, 647, 652, 1071, 1084, 1111, 1209], "highest_polar_longitudinal_frequency_cm-1": 1271}, "ground_state": {"method": "r²SCAN", "program": "dft", "energy_above_hull_meV_per_atom": 0, "magnetic_order": "none"}, "notes_on_the_results": {"notes": ["Of the 4.20 that the ions add to the mean permittivity, 0.96 comes from the vibration at 226 cm⁻¹ (kinetic energy 68% F and 26% Ga), 0.79 from that at 188 cm⁻¹ (47% Ga, 39% O and 11% S) and 0.45 from that at 214 cm⁻¹ (77% Ga and 13% F). The lowest vibration that adds 0.1 or more is at 183 cm⁻¹ (63% O, 19% Ga and 14% F), and adds 0.28. The polar vibrations' mean frequency, weighted by what each adds and taken over inverse squares, is 245 cm⁻¹.", "The lowest optical vibration's kinetic energy is 72% O, 16% F and 11% S, and the highest one's 59% O and 40% S.", "The structure's symmetry forbids piezoelectricity."]}, "run_times": {"this_property": ["r²SCAN DFPT Γ-point phonons, permittivity and Born charges with their ground state (14 atoms, 72 k-points, further k-points of its own for the field's response): 22 s on 16 vCPUs (AMD EPYC)."]}}